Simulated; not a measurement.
{"formula": "Ba2Mg2Sb2O", "space_group": "P6_3/mmc", "property": "electronic permittivity and Born charges", "method": {"name": "HSE06 perturbation theory, with the ions held, on the structure from r²SCAN+rVV10", "program": "dft", "known_error": "In our tests of HSE06 on 19 crystals without moments, the electronic permittivity was typically 2% from the measured one, and at worst 35% too low."}, "notes": ["The indices and the reflectance, at normal incidence, hold well below the gap and above the vibrations, and the polarisability is by Clausius and Mossotti's relation. A single permittivity is a mean over directions, and the single index and the reflectance follow from the mean electronic permittivity. The principal indices are listed lowest first, and the birefringence is their spread.", "Tensors have x along a and y in the plane of a and b, and a Born tensor is that of the atom at its site's listed position, with a row for each direction of the field. An element's sites are numbered in the structure's order.", "The structure's stability wasn't tested in HSE06.", "The values leave out spin–orbit coupling.", "The remaining notes are on the crystal's structure and ground state.", "Without spin–orbit coupling, a narrow gap in r²SCAN+rVV10 of a compound of Sb, Te, Hg or Tl can be too wide as well as too narrow.", "With spin–orbit coupling a gap in r²SCAN+rVV10 is usually too narrow, so it needn't be nearer the real one than the gap without."], "caution": "Some of these results are doubtful; see the notes after them.", "values": {"electronic_permittivity": 7.74, "refractive_index": 2.78, "principal_refractive_indices": [2.514, 2.906, 2.906], "birefringence": 0.392, "reflectance_below_the_gap": 0.222, "electronic_polarisability_Å3_per_formula_unit": 32.7, "electronic_permittivity_tensor": [[8.45, 0, 0], [0, 8.45, 0], [0, 0, 6.32]], "born_charges_e": [{"site": "Ba1", "mean": 2.45, "tensor": [[2.43, 0, 0], [0, 2.43, 0], [0, 0, 2.48]]}, {"site": "Ba2", "mean": 2.87, "tensor": [[2.89, 0, 0], [0, 2.89, 0], [0, 0, 2.83]]}, {"site": "Mg", "mean": 1.87, "tensor": [[2.1, 0, 0], [0, 2.1, 0], [0, 0, 1.41]]}, {"site": "Sb", "mean": -2.99, "tensor": [[-3.39, 0, 0], [0, -3.39, 0], [0, 0, -2.2]]}, {"site": "O", "mean": -3.07, "tensor": [[-2.74, 0, 0], [0, -2.74, 0], [0, 0, -3.74]]}]}, "structure": {"cell": {"a": 4.773, "c": 20.07}, "sites": [["Ba", "2a", 0, 0, 0], ["Ba", "2b", 0, 0, 0.25], ["Mg", "4f", "1/3", "2/3", 0.1523], ["Sb", "4f", "1/3", "2/3", 0.6116], ["O", "2c", "1/3", "2/3", 0.25]], "relaxed_in": "r²SCAN+rVV10", "starting_structure": "a calculated one from the Open Quantum Materials Database"}, "ground_state": {"method": "r²SCAN+rVV10", "program": "dft", "energy_above_hull_meV_per_atom": 78, "magnetic_order": "none"}, "notes_on_the_results": {"notes": ["The DFT code puts the error of ε∞ from its k-points at 0.36, or 4.7% of its mean, which is within the 5% that we allow.", "Where the gap without exact exchange is narrow or closed, as it is here, HSE06's electronic permittivity can be far off."]}, "run_times": {"this_property": ["HSE06 single point (14 atoms, 16 k-points): 16 s on 16 vCPUs (Intel Xeon).", "HSE06 DFPT permittivity and Born charges with their ground state (14 atoms, 16 k-points, 200-point k-mesh for the field's response in a reduced basis, 9-point k-mesh for the exact exchange in that response): 25 min on 32 vCPUs (Intel Xeon).", "Together these used 13 vCPU-hours."]}}